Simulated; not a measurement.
{"formula": "HfZrIrPd", "space_group": "F-43m", "property": "relaxed structure and formation energy", "method": {"name": "r²SCAN", "program": "dft", "known_error": "On alloys and other crystals with few anions or none in our tests, it missed measured formation enthalpies by 0.05 eV per atom and volumes by 1.5% on average. Its competing phases and elements may have used any of our builds. Put on one zero, their energies agreed within 0.13 meV per atom in nine of ten, but about one magnetic run in fifty ended in another state."}, "notes": ["A learned potential took the relaxation's first steps, and DFT finished it. No distortion of lower symmetry was looked for, except any that an order of spins or orbitals brings, so the crystal may be unstable against one.", "The values with spin–orbit coupling rest on a further run, with no atom moved. All the others leave it out.", "The hull is built from a list of measured and predicted phases of these elements, in the same method. Most of those were relaxed by a learned potential and then loosely by DFT, which in a few left the potential's cell as it was.", "In our tests the cohesive energies of 22 transition metals missed by 0.4 eV per atom on average, and a compound carries its elements' errors in proportion.", "The states at the Fermi level are averaged over about 0.1 eV.", "Our list of phases has no other structure of this formula, so none was compared."], "structure": {"cell": {"a": 6.595}, "sites": [["Hf", "4a", 0, 0, 0], ["Zr", "4b", 0.5, 0.5, 0.5], ["Ir", "4c", 0.25, 0.25, 0.25], ["Pd", "4d", 0.75, 0.75, 0.75]], "relaxed_in": "r²SCAN", "before_relaxation": {"source": "a calculated one from the Alexandria database", "space_group": "F-43m", "cell": {"a": 6.628}, "sites": [["Hf", "4a", 0, 0, 0], ["Zr", "4b", 0.5, 0.5, 0.5], ["Ir", "4c", 0.25, 0.25, 0.25], ["Pd", "4d", 0.75, 0.75, 0.75]]}}, "values": {"formation_energy_eV_per_atom": -0.804, "energy_above_hull_meV_per_atom": 71, "cohesive_energy_eV_per_atom": 6.62, "band_gap_eV": 0.0, "states_at_fermi_level_per_eV_per_atom": 0.76, "unenhanced_sommerfeld_coefficient_mJ_per_K2_per_mol_of_atoms": 1.8, "density_g_per_cm3": 13.16, "volume_Å3_per_atom": 17.93, "magnetic_order": "none", "formation_energy_with_spin_orbit_eV_per_atom": -0.807, "band_gap_with_spin_orbit_eV": 0.0, "states_at_fermi_level_with_spin_orbit_per_eV_per_atom": 0.75, "dimensions_of_bonding": 3, "is_polar": false, "nearest_neighbours_Å": {"Hf–Ir": 2.86, "Hf–Pd": 2.86, "Zr–Ir": 2.86}, "neighbours": {"Hf": "4 Ir at 2.86 Å, 4 Pd at 2.86 Å and 6 Zr at 3.30 Å", "Zr": "4 Ir at 2.86 Å, 4 Pd at 2.86 Å and 6 Hf at 3.30 Å", "Ir": "4 Zr at 2.86 Å, 4 Hf at 2.86 Å and 6 Pd at 3.30 Å", "Pd": "4 Hf at 2.86 Å, 4 Zr at 2.86 Å and 6 Ir at 3.30 Å"}, "lowest_mixture_of_other_formulas": [{"formula": "Hf2IrPd", "space_group": "C2/m", "share_of_atoms": 0.5, "formation_energy_eV_per_atom": -0.888, "structure_is_by_analogy": true}, {"formula": "Zr2IrPd", "space_group": "P2_1/m", "share_of_atoms": 0.5, "formation_energy_eV_per_atom": -0.863, "structure_is_by_analogy": true}], "energy_above_that_mixture_meV_per_atom": 71}, "notes_on_the_results": {"notes": ["The formation energy is relative to hcp Hf, ω-Zr (lower in r²SCAN than its usual form), fcc Ir and fcc Pd (ferromagnetic in r²SCAN, unlike the real metal; the moments lower that metal by about 10 meV per Pd atom).", "No lower state came from starting with parallel or opposed spins."]}, "run_times": {"relaxation_and_ground_state": ["The learned potential PET-MAD, first guess at the structure, which DFT may not use (4 atoms): 14 s on 4 vCPUs (AMD EPYC).", "r²SCAN single point, 8 runs: from 5 s (4 atoms, 432 k-points, light settings) to 29 s (8 atoms, 256 k-points, spin-polarised, light settings) on 4 vCPUs (AMD EPYC), summing to 93 s.", "r²SCAN relaxation, 2 runs (4 atoms, 4 steps): 9 s (8×8×8 k-mesh) and 17 s (14×14×14 k-mesh) on 4 vCPUs (AMD EPYC).", "r²SCAN single point with band energies (4 atoms, 9×9×9 k-mesh, bands at 108 k-points): 11 s on 4 vCPUs (AMD EPYC).", "r²SCAN single point with density of states (4 atoms, 2,000 k-points): 12 s on 4 vCPUs (AMD EPYC).", "r²SCAN+SOC single point with density of states (4 atoms, 2,000 k-points): 10 s on 16 vCPUs (AMD EPYC).", "Together these used 13 vCPU-minutes."]}}